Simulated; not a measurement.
{"formula": "EuCo2As2", "space_group": "I4/mmm", "property": "orbital make-up of the electronic states", "method": {"name": "r²SCAN, with Löwdin's projections of the states", "program": "our DFT code", "known_error": "In our tests on 61 crystals, our DFT code and VASP agreed within 0.05 eV on a centre and 1 point on a share nine times in ten, but another choice of orbitals often changes a share by 10 to 60% of itself, and typically moves a centre by 0.1 eV, or by 0.3 for an early metal's d and 0.7 for a metal's p."}, "notes": ["Our DFT code projects the states on free atoms' orbitals, made orthogonal by Löwdin's method, and our own script averages over energy, so counts and shares are approximate.", "A shell's centre is the mean energy of the middle 80% of its filled states, over all its element's atoms, and its marks are the means around their 10% and 90% points. Its count includes its share of the bonds, so a formally empty shell has one too.", "Energies are from the Fermi level, and states are counted down to −12 eV, or −17 for Eu 5d, As 4s and As 4p. A shell may have gaps between its marks, so its centre is a mean and needn't be a level. Weight in a distant band can pull a mark far out, and the centre too.", "Densities of states are of both spins, and are converged to about 5%, except beside narrow peaks and in dips. Those at the Fermi level are averaged over about 0.1 eV, so beside a steep edge they take in its tail.", "The rest of the states lies in shells that aren't named, such as most elements' outer s, or in no orbital, as between the atoms. Most metals' empty p shells aren't projected on, so their neighbours' counts and shares take in part of that weight.", "The d shell of Eu is wide enough to take in part of the neighbours' states, so its weight in the filled states and at the Fermi level can be too high.", "These states are calculated without spin–orbit coupling, which would split Eu 4f.", "The remaining notes are on the crystal's structure and ground state.", "r²SCAN puts Eu's filled 4f levels too high, which narrows the gap of a compound of divalent Eu or closes it, and its volume can be 5% too small.", "r²SCAN can give a metal moments that are too large, or that the real one lacks, and can choose the wrong order."], "values": {"filled_shells": {"Eu 5d": {"electrons_per_atom": 1.9, "centre_eV": null, "lower_mark_eV": null, "upper_mark_eV": -0.5}, "Eu 4f": {"electrons_per_atom": 6.8, "centre_eV": -0.39, "lower_mark_eV": -0.6, "upper_mark_eV": -0.3}, "Co 3d": {"electrons_per_atom": 8.0, "centre_eV": -1.92, "lower_mark_eV": -4.1, "upper_mark_eV": -0.6}, "As 4s": {"electrons_per_atom": 1.5, "centre_eV": -12.03, "lower_mark_eV": -13.0, "upper_mark_eV": -8.5}, "As 4p": {"electrons_per_atom": 3.6, "centre_eV": -4.34, "lower_mark_eV": -6.0, "upper_mark_eV": -2.0}}, "states_at_the_fermi_level_per_eV_per_atom": 0.52, "mean_states_per_eV_per_atom_in_ranges_from_the_fermi_level": {"−1.5 to 0 eV": 1.99, "−0.3 to 0 eV": 1.17, "0 to 0.3 eV": 0.48, "0 to 1.5 eV": 0.58}, "shares_at_the_fermi_level_percent": {"Co 3d": 43, "Eu 4f": 23, "As 4p": 14, "Eu 5d": 13, "As 4s": 2, "the rest": 5}, "states_at_the_fermi_level_per_eV_per_atom_of_its_element": {"Eu 5d": 0.32, "Eu 4f": 0.59, "Co 3d": 0.56, "As 4s": 0.03, "As 4p": 0.18}}, "structure": {"cell": {"a": 4.023, "c": 10.389}, "sites": [["Eu", "2a", 0, 0, 0], ["Co", "4d", 0, 0.5, 0.25], ["As", "4e", 0, 0, 0.3603]], "relaxed_in": "r²SCAN", "starting_structure": "a calculated one from the Materials Project"}, "ground_state": {"method": "r²SCAN", "program": "our DFT code", "energy_above_hull_meV_per_atom": 0, "magnetic_order": "ferromagnetic"}, "notes_on_the_results": {"notes": ["Part of Eu 5d lies far down, among the s bands, which pull its lower mark down to −12.0 eV, and can pull its centre too, which comes out at −4.00 eV, so neither is given as a value.", "Within 1.5 eV of the Fermi level the density of states, per eV and atom and averaged over about 0.1 eV, is highest (5.27) at −0.40 eV. It stays above half of that from −0.58 to −0.23 eV. Within 1.5 eV of the Fermi level it is lowest (0.40) at +0.80 eV."]}, "run_times": {"this_property": ["Our DFT code, r²SCAN single point with density of states (5 atoms, 10×10×10 k-mesh, 18×18×18 k-mesh for the density of states, spin-polarised): 40 s on 16 vCPUs (AMD EPYC)."]}}